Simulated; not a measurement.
{"formula": "Nb4V2C3As3", "space_group": "C2/c", "property": "relaxed structure and formation energy", "method": {"name": "r²SCAN", "program": "dft", "known_error": "On magnetic metals in our tests, it missed measured formation enthalpies by 0.08 eV per atom and volumes by 2% on average. Its competing phases and elements may have used any of our builds. Put on one zero, their energies agreed within 0.13 meV per atom in nine of ten, but about one magnetic run in fifty ended in another state."}, "notes": ["A learned potential took the relaxation's first steps, and DFT finished it. No distortion of lower symmetry was looked for, except any that an order of spins or orbitals brings, so the crystal may be unstable against one.", "The hull is built from a list of measured and predicted phases of these elements, in the same method. Most of those were relaxed by a learned potential and then loosely by DFT, which in a few left the potential's cell as it was.", "In our tests the cohesive energies of 22 transition metals missed by 0.4 eV per atom on average, and a compound carries its elements' errors in proportion.", "The states at the Fermi level are averaged over about 0.1 eV.", "A label such as Nb1 counts that element's sites, in the structure's order.", "The formation energy is relative to bcc Nb, bcc V, graphite and black As (not its usual form).", "Our list of phases has no other structure of this formula, so none was compared.", "r²SCAN can give a metal moments that are too large, or that the real one lacks, and can choose the wrong order."], "values": {"formation_energy_eV_per_atom": -0.688, "energy_above_hull_meV_per_atom": 40, "cohesive_energy_eV_per_atom": 6.23, "band_gap_eV": 0.0, "states_at_fermi_level_per_eV_per_atom": 0.4, "unenhanced_sommerfeld_coefficient_mJ_per_K2_per_mol_of_atoms": 0.94, "density_g_per_cm3": 7.5, "volume_Å3_per_atom": 13.55, "magnetic_order": "antiferromagnetic", "kind_of_order_is_decided_in_this_method": true, "net_moment_μB_per_formula_unit": 0.0, "dimensions_of_bonding": 3, "is_polar": false, "nearest_neighbours_Å": {"V–C": 2.11, "Nb–C": 2.2, "V–As": 2.6}, "neighbours": {"Nb1 and Nb2": "3 C at 2.20 to 2.24 Å, 3 As at 2.65 to 2.66 Å, 4 V (1 at 2.87 and 3 at 3.25 to 3.27 Å) and 5 Nb at 2.97 to 3.27 Å [NbC₃As₃ octahedron, angles 79 to 96°]", "V": "3 C (2 at 2.11 and 1 at 2.15 Å), 3 As at 2.60 Å, 1 V at 2.77 Å and 8 Nb (2 at 2.87 and 6 at 3.25 to 3.27 Å) [VC₃As₃ octahedron, angles 71 to 99°]", "C1": "2 V at 2.15 Å and 4 Nb at 2.20 Å", "C2": "2 V at 2.11 Å and 4 Nb (2 at 2.20 and 2 at 2.24 Å)", "As1 and As2": "2 V at 2.60 Å, 4 Nb at 2.65 to 2.66 Å and 2 As at 3.02 to 3.03 Å"}, "lowest_mixture_of_other_formulas": [{"formula": "Nb3CAs2", "space_group": "P6_3/mmc", "share_of_atoms": 0.625, "formation_energy_eV_per_atom": -0.782, "structure_is_from": "our own calculations"}, {"formula": "V6C5", "space_group": "P3_112", "share_of_atoms": 0.306, "formation_energy_eV_per_atom": -0.662, "structure_is_from": "the Materials Project"}, {"formula": "NbAs2", "space_group": "C2/m", "share_of_atoms": 0.062, "formation_energy_eV_per_atom": -0.608, "structure_is_from": "the Materials Project"}, {"formula": "C", "share_of_atoms": 0.007}], "energy_above_that_mixture_meV_per_atom": 40}, "structure": {"cell": {"a": 9.789, "b": 5.639, "c": 12.228, "beta": 105.44}, "sites": [["Nb", "8f", 0.1157, 0.0842, 0.0971], ["Nb", "8f", 0.218, 0.0827, 0.4029], ["V", "8f", 0.054, 0.4166, 0.9132], ["C", "4c", 0.25, 0.25, 0], ["C", "8f", 0.0813, 0.257, 0.5], ["As", "4e", 0, 0.8924, 0.25], ["As", "8f", 0.1545, 0.4291, 0.2499]], "relaxed_in": "r²SCAN", "before_relaxation": {"source": "a calculated one from the Open Quantum Materials Database", "space_group": "C2/c", "cell": {"a": 9.78, "b": 5.64, "c": 12.335, "beta": 105.28}, "sites": [["Nb", "8f", 0.1155, 0.0836, 0.0971], ["Nb", "8f", 0.2176, 0.0832, 0.4028], ["V", "8f", 0.0545, 0.4171, 0.9148], ["C", "4c", 0.25, 0.25, 0], ["C", "8f", 0.0812, 0.2569, 0.5001], ["As", "4e", 0, 0.8911, 0.25], ["As", "8f", 0.1539, 0.4297, 0.2502]]}}, "notes_on_the_results": {"notes": ["Through its 3 C and 3 As, each Nb shares a face with 1 Nb, edges with 5 Nb and 4 V, and corners with 5 Nb (Nb–C/As–Nb 132 to 180°) and 4 V. Through its 3 C and 3 As, V shares a face with 1 V, edges with 8 Nb and 1 V, and corners with 8 Nb and 1 V (V–C–V 180°)."]}, "run_times": {"relaxation_and_ground_state": ["The learned potential PET-OMat, first guess at the structure, which DFT may not use (24 atoms): 13 s on 4 vCPUs (Intel Xeon).", "r²SCAN single point (24 atoms, 32 k-points, spin-polarised): 33 s on 4 vCPUs (Intel Xeon).", "r²SCAN single point, 11 runs: from 13 s (24 atoms, 144 k-points, light settings) to 2.9 min (48 atoms, 96 k-points, spin-polarised, light settings) on 16 vCPUs, summing to 14 min.", "r²SCAN relaxation, 2 runs (spin-polarised): 51 s (24 atoms, 120 k-points, 6 steps) and 76 s (48 atoms, 60 k-points, 5 steps) on 16 vCPUs.", "r²SCAN single point, 4 runs (spin-polarised, light settings): from 2.4 min to 4.0 min (both of those: 48 atoms, 72 k-points) on 16 vCPUs (Intel Xeon), summing to 13 min.", "r²SCAN single point with band energies (48 atoms, 144 k-points, bands at 119 k-points, spin-polarised): 3.6 min on 16 vCPUs (Intel Xeon).", "Together these used 8.7 vCPU-hours."]}}